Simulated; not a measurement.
{"formula": "PbGeF6", "space_group": "R-3", "property": "refractive index and optical absorption", "method": {"name": "r²SCAN with spin–orbit coupling, by independent particles, with the shift that would give HSE06's gap without the coupling, and without excitons, local fields or phonons", "program": "dft", "known_error": "In our tests it missed 15 measured gaps of compounds of Tl, Pb or Bi by 0.4 eV on average, mostly too low, and eight refractive indices were 4% too high."}, "notes": ["Each transition is smeared by 0.1 eV, which limits how well an onset is placed.", "In our tests on five halides of Tl or Pb, HSE06's gap with the coupling was 0.4 to 1.0 eV narrower than the measured one.", "The remaining notes are on the crystal's structure and ground state.", "Without spin–orbit coupling, the gap in r²SCAN of a halide of Tl or Pb is typically about 10% too narrow.", "With spin–orbit coupling a gap in r²SCAN is usually too narrow, so it needn't be nearer the real one than the gap without."], "caution": "The crystal's structure or ground state is in some doubt; see the notes after the results.", "structure": {"cell": {"a": 5.273, "c": 14.742}, "sites": [["Pb", "3a", 0, 0, 0], ["Ge", "3b", 0, 0, 0.5], ["F", "18f", -0.0345, 0.2597, 0.571]], "relaxed_in": "r²SCAN", "starting_structure": "a calculated one, made by putting other elements into a structure from the Materials Project or the Crystallography Open Database and relaxing it with the learned potential PET-OMat"}, "values": {"refractive_index_at_long_wavelengths": 1.58, "electronic_permittivity": 2.5, "refractive_index_at_589_nm": 1.6, "birefringence_at_long_wavelengths": 0.0, "birefringence_at_589_nm": 0.001, "abbe_number": 46, "onset_of_direct_absorption_at_1_per_μm_eV": 6.51, "onset_above_band_gap_eV": 0.11, "onset_of_direct_absorption_at_10_per_μm_eV": 6.59, "direct_absorption_at_589_nm_per_μm": 0, "efficiency_of_an_ideal_solar_cell_0.5_μm_thick_by_direct_absorption_percent": 0.0}, "ground_state": {"method": "r²SCAN", "program": "dft", "energy_above_hull_meV_per_atom": 20, "magnetic_order": "none"}, "notes_on_the_results": {"notes": ["Every transition is moved up by 1.00 eV, which without the coupling would make the least direct gap 6.94 eV, as in HSE06. The coupling narrows r²SCAN's least direct gap by 0.43 eV, to 5.51 eV, which the shift makes 6.51 eV. It narrows r²SCAN's band gap by 0.43 eV, and the same change turns the 6.84 eV in HSE06 into 6.40 eV.", "All polarisations reach 1 per μm together, at 6.51 eV.", "Up to 14 eV, the mean ε₂, smoothed by 0.1 eV, has 6 peaks, of which the lowest in energy and the most prominent are 5.1 at 6.8 eV, 4.9 at 8.3 eV, 2.7 at 9.1 eV and 2.3 at 10.0 eV.", "Without the coupling, by the same functional and shift, absorption would reach 1 per μm at 6.94 eV, which is 0.10 eV above its band gap of 6.84 eV; the spread between polarisations would be 0.17 eV; the index at 589 nm would be 1.59; the Abbe number would be 52.5; a film's efficiency would be 0.0%.", "The remaining notes are on the crystal's structure and ground state.", "The crystal lies 20 meV per atom above another structure of this formula, one built by analogy with a form of BaSnF₆, in space group R-3 too but with its atoms arranged differently."]}, "run_times": {"this_property": ["r²SCAN single point, 2 runs (8 atoms): 5 s (98 k-points) and 6 s (7×7×7 k-mesh) on 4 vCPUs (Intel Xeon).", "HSE06 single point with band energies (8 atoms, 50 k-points, bands at 3 k-points): 19 s on 16 vCPUs (AMD EPYC).", "r²SCAN+SOC single point with band energies (8 atoms, 98 k-points, with a search for the band edges over many further k-points): 17 s on 16 vCPUs (Intel Xeon).", "r²SCAN+SOC single point with independent-particle optics (8 atoms, 5×5×5 k-mesh, 20×20×20 k-mesh for the optics, 126 bands): 3.4 min on 16 vCPUs (AMD EPYC).", "r²SCAN single point with independent-particle optics (8 atoms, 5×5×5 k-mesh, 20×20×20 k-mesh for the optics, 63 bands): 82 s on 16 vCPUs (Intel Xeon).", "r²SCAN single point with independent-particle optics (8 atoms, 162 k-points, 81-point k-mesh for the optics, 63 bands, k·p interpolation between the k-points): 37 s on 4 vCPUs (Intel Xeon).", "Together these used 89 vCPU-minutes."]}}